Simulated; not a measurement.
{"formula": "Cs2RhOCl5", "space_group": "Cmcm", "property": "magnetic ordering temperature, exchange couplings and magnons", "method": {"name": "r²SCAN+rVV10 fit to collinear orders' energies, with a classical Monte Carlo", "program": "The DFT code and UppASD 6.0.2", "known_error": "On insulators in our tests, it came within a quarter of the measured ordering temperature for 8 of 17, and was mostly too high."}, "notes": ["These values belong to the calculated collinear order, which may well not be the real one, and another order would have others.", "The couplings are from the energies of collinear orders, with the relaxed crystal held. 15 runs were made, in cells of up to 36 atoms. The k-meshes have 12 to 24 points.", "The model leaves out anisotropy, which can hold a collinear order against a small gain.", "The Curie–Weiss temperature is much rougher than an ordering temperature, and can have the wrong sign where couplings compete.", "A coupling's neighbours are the number of such pairs that an atom of its first site has, on average.", "With the same couplings, quantum spins S would have mean-field and Curie–Weiss temperatures (S + 1)/S times as large as these classical ones.", "The remaining notes are on the crystal's structure and ground state.", "Without a U, the gap in r²SCAN+rVV10 of a compound with moments on an open d shell can be several times too narrow.", "r²SCAN+rVV10 can choose the wrong magnetic order, or give one to a crystal that really has none."], "caution": "Some of these results are doubtful; see the notes after them.", "structure": {"cell": {"a": 7.13, "b": 16.374, "c": 8.41}, "sites": [["Cs", "4c", 0, 0.0315, 0.25], ["Cs", "4c", 0, 0.7292, 0.25], ["Rh", "4c", 0, 0.3896, 0.25], ["O", "4c", 0, 0.497, 0.25], ["Cl", "4c", 0, 0.2431, 0.25], ["Cl", "16h", 0.2337, 0.3838, 0.0526]], "relaxed_in": "r²SCAN+rVV10", "starting_structure": "a calculated one from the Materials Project"}, "values": {"neel_temperature_K": null, "mean_field_temperature_K": null, "curie_weiss_temperature_K": -6.5, "model_keeps_the_order": false, "magnon_bandwidth_meV": null, "mean_spins_with_what_they_induce_μB": {"Rh": 2.0}, "chief_couplings": [{"pair": "Rh–Rh", "distance_Å": 5.55, "neighbours": 2, "spins": "opposed", "J_meV": -0.92}, {"pair": "Rh–Rh", "distance_Å": 7.13, "neighbours": 2, "spins": "opposed", "J_meV": -0.13}, {"pair": "Rh–Rh", "distance_Å": 7.16, "neighbours": 4, "spins": "half opposed", "J_meV": 0.1}]}, "ground_state": {"method": "r²SCAN+rVV10", "program": "dft", "energy_above_hull_meV_per_atom": 65, "magnetic_order": "antiferromagnetic"}, "notes_on_the_results": {"notes": ["They are fitted to E = −Σ J e·e over pairs of unit vectors, so a positive J favours parallel spins. There are 6 couplings, out to 9.0 Å, which take in those of longer bonds. Of the couplings, 3 are too small to tell from none, and taken as none. The fit misses the energies by 0.02 meV per spin, where those energies span 2.3 meV per spin.", "All of one atom's couplings add up to: Rh +2.09 meV. In such a sum each counts as positive where it favours this order. In the model, parallel spins lie 1.9 meV per spin above this order, with the structure held.", "Cooled in UppASD, the model ends in a spiral or canted state, 0.04 meV per spin below this order. That gain is 3.7% of the cooled state's energy. In that state the Rh–Rh pairs at 7.16 Å that are opposed in this order have a mean cosine of +0.38, and the Rh–Rh pairs at 7.16 Å that are parallel in this order have a mean cosine of +0.40.", "In a classical Monte Carlo (UppASD) the cooled state orders at 3.4 K, against 8.4 K in mean field. Since that state isn't the collinear order that was calculated, neither of its temperatures is given as a value.", "The remaining notes are on the crystal's structure and ground state.", "The ground state leaves out spin–orbit coupling, which is strong on Rh, and can change or remove the moments, and with them the order and any gap."]}, "run_times": {"this_property": ["r²SCAN+rVV10 single point, 13 runs (36 atoms, spin-polarised): from 13 s to 23 s (both of those: 12 k-points) on 16 vCPUs (AMD EPYC), summing to 3.9 min.", "r²SCAN+rVV10 single point, 2 runs (18 atoms, 24 k-points, spin-polarised): 27 to 38 s each on 4 vCPUs (AMD EPYC).", "UppASD, classical Heisenberg Monte Carlo temperature scan with the model's ground state (4 spins and 16 couplings per cell, supercells of some thousands of spins): 2.0 min on 16 vCPUs (AMD EPYC).", "Together these used 99 vCPU-minutes."]}}